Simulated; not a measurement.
{"film": "amorphous Ga–Zn oxide (Ga:Zn = 1:1)", "defect": "one added H", "method": "Plane-wave PAW DFT in VASP 6.6.1, with the potentials In_d, Ga_d_GW, Zn, O and H, at 450 eV, in a periodic amorphous cell of about 72 metal atoms, made self-consistent at the one k-point (¼, ¼, ¼). Each run begins with a rough one in PBEsol, which in a charged cell gives a BRMIX warning, as it starts from neutral atoms. Every run is a single point at a structure that r²SCAN relaxed in our DFT code, in a cell that a learned potential had quenched. A defect's structure is a minimum from a search about one site. It needn't be the lowest there, nor its charge the stable one. The cell has one defect for about 100 O, and a uniform background cancels any charge. Its O are matched to the perfect film's by the least movement, which also names any vacant site, and a distance from the defect is from the nearest of that site and its H. r²SCAN and LAK are meta-GGAs, and HSE06 is a screened hybrid. A shift is a core electron's binding energy, as XPS sees it, less its element's mean in the perfect cell. An initial-state shift has no hole, and is that of the depth of r²SCAN's 1s level, for the metals too. A shift with the hole comes from the cost in total energy of taking an electron from one atom's O 1s, In 3d, Ga 2p or Zn 2p shell and out of the cell, while the valence electrons relax, without spin, and the atoms and the other core electrons are held. That cost less the 1s level's depth is set against its mean over eight O, or two atoms of that metal, drawn at random from the perfect cell, and the difference is added to the initial-state shift. A defect's cell is aligned with the perfect one on the levels of the half of the atoms that lie furthest from the defect. The atoms described are any hydroxyl's O, the nearest metal to any H on metal and, where electrons are trapped, the nearby metal or pair of metals whose spheres gain most s electrons in r²SCAN. Beside an H, those must also match the metals that hold the electrons in our DFT code. If that leaves no O or no metal, the most changed one is added, which is that within 4 Å whose 1s level the defect moves most, up or down. In, Ga and Zn count as bonded to O within 2.65, 2.35 and 2.5 Å, and to H within 2.45, 2.2 and 2.25, and H to O within 1.3.", "film's_making": "The film is modelled by 8 cubic, periodic and stoichiometric cells of 162 atoms, with no surface and no hydrogen of their own. A learned potential cooled each from a melt, at 10 K/ps from 1,900 to 700 K, at no pressure. r²SCAN relaxed the cells to zero pressure, though a cube keeps a shear stress of about 1 GPa, and aged them: it put a vacancy (neutral, and +2) or a proton at each O, or a hydride beside each metal atom, relaxed, undid that and relaxed again, and kept any form that was over 0.04 eV lower with no O–O or metal–metal bond. A wider search can still find lower ones. A sputtered or ALD film isn't made so, and its structure may differ.", "known_errors": "An initial-state shift can have the wrong sign beside a defect: in our first 450 or so defects, r²SCAN's hole added 0.4 to 1.0 eV at a hydroxyl, and took 0.3 to 1.0 eV from a metal with trapped electrons, 0.2 ± 0.1 from a hydride's metal and 0.1 ± 0.2 from an O beside a vacancy. Beside a charged defect that was alone, with no free carriers, the shifts would be roughly 0.2 eV higher for each positive charge and lower for each negative one, which can be 100% of them, and that isn't added. The few drawn atoms leave the zero of the shifts with a hole unsure by about 0.04 eV, or 8% of a shift of 0.5 eV. In five defects' cells, a cutoff of 600 eV or four k-points moved r²SCAN's shifts by at most 0.01 eV, or 2% of their mean size. Between gases, such shifts were within about 5% of those of PySCF with all electrons, though each metal had only two or three gases. No larger cell was tried, and no second code has repeated a film.", "lab_check": "Against hydroxyls' measured O 1s shifts in eight crystalline hydroxides and oxyhydroxides, r²SCAN's were 14% (0.16 eV) off on average, mostly too small, which passes our bar of 25%. LAK's and HSE06's were 12% off. In amorphous InGaZnO₄, ZnGa₂O₄ and ZnAl₂O₄, seven separations of O 1s from a metal's line, less the same in that metal's own oxide, were 92% (0.23 eV) off in r²SCAN, which misses that bar, though the sources themselves scatter by 0.1 to 0.3 eV. The shifts of metal–metal bonds in GaSe and InSe had the right sign and were 33% too small, but are too few for a test. No shift at a vacancy or a hydride was checked.", "series": "XPS shifts: added H atoms in amorphous Ga–Zn oxide (Ga:Zn = 1:1)", "cell": {"name": "cell 8, site 98", "atoms_with_no_defect": "Ga36 Zn36 O90", "side_Å": 12.65, "film's_density_g/cm³": 5.17}, "charge": "+1", "hydrogen_is": "a hydroxyl", "atoms_within_4_Å_of_the_defect_or_described_below,_by_their_numbers_in_this_cell,_xyz_in_Å": "H 162: 0.00 0.00 0.00; O 98: -0.18 -0.57 0.82; O 111: 0.16 0.93 -1.21; Zn 51: -1.41 0.78 1.60; Ga 9: -1.20 -1.96 -0.16; Zn 41: 1.72 -0.93 1.34; O 129: -2.25 -0.31 -0.70; O 128: 2.31 -0.87 -0.53; Ga 31: 1.92 0.51 -1.67; Ga 1: -1.50 0.70 -2.04; Zn 38: 0.70 2.58 -0.25; O 147: 0.05 2.20 1.68; O 90: -0.43 -2.12 -1.85; O 119: 2.49 2.03 -0.78; O 131: -0.18 -3.27 0.74; O 137: 1.73 0.01 3.08; O 141: -1.97 2.55 -1.72; Ga 6: 1.46 1.83 2.81; O 79: -3.08 1.64 1.29; O 83: -1.49 0.03 3.45; O 109: -2.91 -2.55 0.41", "atoms": [{"line": "O 1s of atom 98", "is": "a hydroxyl's O", "neighbours_(and_how_many_O_each_metal_has)": "Ga at 1.98 Å (5 O), Zn at 1.98 Å (4 O), Zn at 2.00 Å (4 O); H at 1.019 Å", "from_the_defect_Å": 1.02, "in_the_perfect_film": "Ga at 1.91 Å (5 O), Zn at 1.98 Å (4 O), Zn at 2.00 Å (5 O), Zn at 2.02 Å (4 O)", "moved_from_there_Å": 0.63, "initial-state_shift_in_r²SCAN_eV": 0.51, "of_which_the_change_from_the_perfect_film_eV": 0.87, "shift_with_the_hole_eV": {"r²SCAN": 1.05, "LAK": 1.11, "HSE06": 1.04}}, {"line": "Zn 2p of atom 51", "is": "the most changed metal within 4 Å", "neighbours": "O at 1.91, 1.98, 2.00 and 2.04 Å; nearest metal Ga at 3.11 Å", "from_the_defect_Å": 2.27, "in_the_perfect_film": "O at 1.96, 2.00, 2.08, 2.12 and 2.21 Å; nearest metal Zn at 2.98 Å", "moved_from_there_Å": 0.25, "initial-state_shift_in_r²SCAN_eV": 0.09, "of_which_the_change_from_the_perfect_film_eV": 0.38, "shift_with_the_hole_eV": {"r²SCAN": 0.11, "LAK": 0.12, "HSE06": 0.12}}], "other_atoms_within_4_Å": {"columns": "the atom (and its neighbours), its distance from the defect in Å, its initial-state shift in r²SCAN, and the change in that from the perfect film, in eV", "rows": ["O 111 (Ga2Zn) 1.53 -0.04 0.42", "Ga 9 (5 O) 2.30 -0.34 0.13", "Zn 41 (4 O) 2.37 0.21 0.05", "O 129 (Ga2Zn, was Ga2Zn2) 2.38 -0.67 -0.32", "O 128 (Ga2Zn) 2.53 -0.22 -0.09", "Ga 31 (4 O) 2.60 -0.18 0.23", "Ga 1 (5 O) 2.62 0.15 0.07", "Zn 38 (4 O) 2.69 0.10 0.22", "O 147 (GaZn3) 2.77 0.34 0.13", "O 90 (GaZn2) 2.84 -0.39 0.01", "O 119 (Ga2Zn) 3.30 -0.33 0.12", "O 131 (Ga2Zn) 3.36 -0.43 0.10", "O 137 (GaZn3) 3.54 0.45 0.23", "O 141 (Ga3) 3.65 0.51 0.11", "Ga 6 (4 O) 3.66 0.28 0.14", "O 79 (GaZn2) 3.72 -0.22 0.25", "O 83 (GaZn3) 3.76 0.65 0.42", "O 109 (Ga2Zn) 3.89 -0.32 0.05"]}, "initial-state_shifts_in_r²SCAN_of_the_cell's_89_O_other_than_a_hydroxyl's": {"mean_change_from_the_perfect_film_of_the_12_within_4_Å_eV": 0.12, "greatest_eV": {"here": 1.1, "at_the_same_sites_in_the_perfect_film": 1.09}, "number_over_+0.8_eV": {"here": 2, "at_the_same_sites_in_the_perfect_film": 2}}, "rough_addition_to_the_shifts_beside_the_defect_if_it_were_alone,_with_no_background_or_free_carriers,_as_a_point_charge_in_the_film's_calculated_static_permittivity_eV": 0.25, "mean_seconds_for_one_hole_on_16_vCPUs,_with_the_last_two_starting_from_r²SCAN's_orbitals": {"the start in PBEsol": 244, "r²SCAN": 283, "LAK": 268, "HSE06": 2456}, "run_times": ["r²SCAN ground state, with core levels and field gradients, in VASP, 2 runs (162 to 163 atoms): 374 to 551 s each on 16 vCPUs (AMD EPYC).", "single points with a core hole in r²SCAN, then LAK, then HSE06, in VASP, 2 runs (163 atoms): 3,206 to 3,297 s each on 16 vCPUs (AMD EPYC, Intel Xeon).", "LAK ground state, with core levels and field gradients, in VASP (163 atoms): 620 s on 16 vCPUs (Intel Xeon).", "HSE06 ground state, with core levels and field gradients, in VASP (163 atoms): 2,531 s on 16 vCPUs (Intel Xeon)."]}